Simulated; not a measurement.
{"formula": "La3Al", "space_group": "Pmmn", "property": "electric field gradients and quadrupole couplings", "method": {"name": "r²SCAN", "program": "dft", "known_error": "In our tests on 74 crystals, 83 quadrupole couplings of various elements lay typically 10% from the measured ones, and within 25% four times in five, though small ones can be far off."}, "notes": ["The gradients are for atoms at rest. Vzz is the tensor's principal value of largest size. A coupling is the size of eQVzz/h, for the isotope's tabulated quadrupole moment Q (Stone, IAEA, INDC(NDS)-0833, 2021). A site's number counts its element's sites in the structure's order."], "caution": "Some of these results are doubtful; see the notes after them.", "structure": {"origin_choice": 2, "cell": {"a": 5.464, "b": 7.151, "c": 6.287}, "sites": [["La", "2a", 0.25, 0.25, 0.1154], ["La", "4e", 0.25, 0.0027, 0.6889], ["Al", "2b", 0.25, 0.75, 0.1856]], "relaxed_in": "r²SCAN", "starting_structure": "a calculated one from the Alexandria database"}, "values": {"sites": {"La1": {"Vzz_1e21_V_per_m2": -9.36, "asymmetry": 0.78, "isotope": "139La", "quadrupole_coupling_size_MHz": 46.6, "highest_NQR_line_MHz": 9.34}, "La2": {"Vzz_1e21_V_per_m2": -4.4, "asymmetry": 0.78, "isotope": "139La", "quadrupole_coupling_size_MHz": 21.9, "highest_NQR_line_MHz": 4.39}, "Al": {"Vzz_1e21_V_per_m2": 0.89, "asymmetry": 0.9, "Vzz_axis": "along c", "isotope": "27Al", "quadrupole_coupling_size_MHz": 3.14, "highest_NQR_line_MHz": 0.844}}}, "ground_state": {"method": "r²SCAN", "program": "dft", "energy_above_hull_meV_per_atom": 26, "magnetic_order": "none"}, "notes_on_the_results": {"notes": ["By Löwdin's projections, Al's p orbital along the axis of Vzz holds 0.74 electrons, and the two across it 0.75 each on average. These counts move charge from anions to cations, so they compare only between sites with like neighbours, and to about 0.03 electron. In our tests an imbalance of under 0.2 electron followed the gradient poorly.", "At La1 and La2, a coarser mesh of k-points may change the gradient by up to a quarter, or by 0.04 × 10²¹ V/m² where it is small.", "Where the asymmetry is near 1, Vzz's sign and axis say little.", "The remaining notes are on the crystal's structure and ground state.", "The crystal lies 26 meV per atom above another structure of this formula, one from the Materials Project in space group P6_3/mmc."]}, "run_times": {"this_property": ["r²SCAN single point with electric field gradients, 2 runs (8 atoms): 7 s (784 k-points) and 9 s (1,584 k-points) on 16 vCPUs (AMD EPYC).", "r²SCAN single point (8 atoms, 360 k-points): 30 s on 4 vCPUs (Intel Xeon).", "Together these used 6.3 vCPU-minutes."]}}